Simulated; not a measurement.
{"formula": "TlSe", "space_group": "I4/mcm", "property": "sound speeds, the Debye temperature, and rough estimates of the thermal conductivity", "method": {"name": "Christoffel's equation for sound, starting from the crystal as relaxed in optB88-vdW", "program": "VASP 6.6.1", "run_in": "optB88-vdW", "by_quantity": ["Debye temperature, longitudinal speed of sound, transverse speed of sound: optB88-vdW, from the elastic constants"], "in_general": "The elastic constants, from strained cells in the ground state's own method, give the speeds and the Debye temperature. Cahill's model gives the conductivity of a glass, and Slack's formula a rough one for the crystal, with no scattering calculated and the anharmonicity guessed from Poisson's ratio. In our test on 51 measured crystals, with r²SCAN's elastic constants, Slack's was typically off by a factor of 2.6, either way. The ground state's own program gives the stresses. Our own scripts fit the elastic constants to them, and apply the published formulas."}, "values": {"longitudinal_sound_speed_of_a_polycrystal_in_km/s": 2.33, "shear_sound_speed_of_a_polycrystal_in_km/s": 1.25, "Debye_mean_of_the_sound_speeds_in_km/s": 1.38, "highest_sound_speed_in_any_direction_in_km/s": 2.8, "lowest_sound_speed_in_any_direction_in_km/s": 1.15, "acoustic_impedance_of_a_polycrystal_in_MRayl": 18.6, "Debye_temperature_from_the_elastic_constants_in_K": 133, "least_lattice_thermal_conductivity_at_300_K_by_Cahill's_model_in_W/(m_K)": 0.28, "lattice_thermal_conductivity_at_300_K_by_Slack's_formula_in_W/(m_K)": 0.9}, "structure": {"cell": {"a": 8.119, "c": 7.132}, "sites": [["Tl", "4a", 0, 0, 0.25], ["Tl", "4b", 0, 0.5, 0.25], ["Se", "8h", 0.182, 0.682, 0]], "relaxed_in": "optB88-vdW", "starting_structure": "a measured one from the Crystallography Open Database"}, "notes_on_the_results": {"notes": ["Sound, from the elastic constants by VASP's optB88-vdW: in a polycrystal 2.33 km/s lengthwise and 1.25 in shear, from a bulk modulus of 26.7 GPa, a shear modulus of 12.5 GPa and a density of 8.01 g/cm³. Its acoustic impedance is 18.6 MRayl.", "The three waves' speeds in km/s are 2.25, 1.20 and 1.15 along a; 2.80, 1.15 and 1.15 along c. Over all directions they range from 1.15 to 2.80.", "Debye temperature: 133 K, from a mean speed of 1.38 km/s, which is over the single crystal's directions and weights the slowest waves most.", "Cahill's model gives 0.28 W/(m K) at 300 K for the conductivity that its lattice would have as a glass, which is roughly the least that it could have.", "Slack's formula gives 0.87 W/(m K) at 300 K, for 8 atoms in the primitive cell and a Grüneisen parameter of 1.76, which is only guessed from Poisson's ratio, 0.30. No scattering of phonons was calculated."]}, "run_times": {"this_calculation": ["The learned potential PET-OMat, finite-difference Hessian to precondition DFT's relaxation, 4 runs (8 atoms): 9 to 10 s each on 4 vCPUs (AMD EPYC), summing to 39 s.", "VASP, optB88-vdW relaxation in a fixed cell for the elastic constants, 4 runs (8 atoms, 10×10×10 k-mesh, 3 steps): 8.5 to 18 min each on 16 vCPUs, summing to 50 min.", "Together these used 13 vCPU-hours."]}}